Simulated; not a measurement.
{"formula": "KLiAg2I4", "space_group": "I222", "property": "band gap", "method": {"name": "HSE06, without phonons or spin–orbit coupling, but for the values that name the coupling", "program": "dft", "known_error": "In our tests on 80 compounds of Cu or Ag, HSE06 missed the measured gap by 0.35 eV on average, and was usually too narrow."}, "notes": ["HSE06's band edges were sought on its k-mesh, at points where the ground state's bands lie at or near their edges, and where its own levels pointed to a narrower gap. So a place that symmetry doesn't fix is usually taken from those bands, and is only rough.", "The change that spin–orbit coupling makes to the gap is from HSE06 made self-consistent with it.", "Coordinates of k are in the reciprocal axes of the conventional cell."], "values": {"band_gap_eV": 2.31, "gap_type": "indirect", "valence_top_at": "zone-boundary point k = (0, 0, 1)", "conduction_bottom_at": "Γ", "least_direct_gap_eV": 3.39, "least_direct_gap_at": "near k = (0, 0, 0.56)", "band_gap_with_spin_orbit_eV": 2.25, "least_direct_gap_with_spin_orbit_eV": 3.23}, "structure": {"cell": {"a": 7.641, "b": 8.124, "c": 8.707}, "sites": [["K", "2a", 0, 0, 0], ["Li", "2c", 0, 0, 0.5], ["Ag", "4j", 0, 0.5, 0.1667], ["I", "8k", 0.2164, 0.2016, 0.3348]], "relaxed_in": "r²SCAN+rVV10", "starting_structure": "a calculated one from the Alexandria database"}, "ground_state": {"method": "r²SCAN+rVV10", "program": "dft", "energy_above_hull_meV_per_atom": 34, "band_gap_eV": 1.7, "band_gap_with_spin_orbit_eV": 1.66, "magnetic_order": "none"}, "run_times": {"this_property": ["HSE06 single point with band energies, 2 runs (8 atoms, bands at 1 k-point): 12 s (16 k-points) and 16 s (32 k-points) on 16 vCPUs (Intel Xeon).", "HSE06+SOC single point with band energies (8 atoms, 16 k-points, bands at 1 k-point): 74 s on 16 vCPUs (Intel Xeon).", "Together these used 27 vCPU-minutes."]}}